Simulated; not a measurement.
{"formula": "Sr6Y2Al4O15", "space_group": "C2", "property": "point defect", "of": {"defect": "Mg on Al's site", "site": ["Al", "4c", 0.1907, 0.0521, 0.7561]}, "method": {"name": "r²SCAN supercell at one k-point, searched from several starting structures in PBEsol, corrected for its size, and set against HSE06's band edges", "program": "VASP 6.6.1, with our DFT code for the band edges and the permittivity, and pydefect 0.10.1 for the correction", "known_error": "Twenty-four acceptors' levels were 0.26 eV from measured ones on average, and mostly too deep, and localised holes were up to 0.8 eV too deep; formation energies were 0.5 eV off for Schottky and Frenkel pairs, nearly all in halides, and a like calculation of neutral oxygen vacancies was 0.8 eV off."}, "notes": ["This Mg has no valence electron left to give once the defect's charge is −1, so at +1 the further holes are on the host's atoms, some of which may have formed a new bond. Only the nearest neighbours are listed, so longer bonds may be left out. HSE06 often makes so wide a gap too narrow, by a few tenths of an eV or, in the widest, by over 2 eV, so levels may lie further from one edge or both than is given, and one just inside the true gap may be missed. The edges' error also passes into the formation energies of charged states, and of those with a shallow or localised carrier.", "The remaining notes are on the crystal's structure and ground state.", "The gap in r²SCAN is typically 20 to 30% too narrow, by our tests."], "caution": "Some of these results are doubtful; see the notes after them.", "structure": {"cell": {"a": 17.58, "b": 5.733, "c": 7.697, "beta": 90.75}, "sites": [["Sr", "2a", 0, 0, 0], ["Sr", "2b", 0, 0.9351, 0.5], ["Sr", "4c", 0.1591, 0.5644, 0.9671], ["Sr", "4c", 0.1733, 0.5451, 0.5042], ["Y", "4c", 0.157, 0.0404, 0.2463], ["Al", "4c", 0.0131, 0.5004, 0.2267], ["Al", "4c", 0.1907, 0.0521, 0.7561], ["O", "2a", 0, 0.5037, 0], ["O", "4c", 0.0432, 0.2159, 0.272], ["O", "4c", 0.0706, 0.6136, 0.6918], ["O", "4c", 0.0883, 0.7039, 0.2589], ["O", "4c", 0.1371, 0.0324, 0.9481], ["O", "4c", 0.1592, 0.0398, 0.5372], ["O", "4c", 0.2399, 0.3199, 0.7667], ["O", "4c", 0.2393, 0.3293, 0.2269]], "relaxed_in": "r²SCAN", "starting_structure": "a calculated one from the Materials Project"}, "values": {"host_band_gap_eV": 5.72, "stable_charges": [1, 0, -1], "transition_levels": [{"charges": "+1/0", "above_valence_band_eV": null, "below_conduction_band_eV": null}, {"charges": "0/-1", "above_valence_band_eV": 1.33, "below_conduction_band_eV": 4.39, "kind": "hole localised at the defect"}], "formation_energy_with_fermi_level_at_valence_band_top_eV": {"+1": 1.0, "0": 1.71, "-1": 3.05}, "formation_energy_with_fermi_level_in_mid_gap_eV": 0.19, "growth_for_these_energies": {"favours_the_defect": "most", "chemical_potentials_from_elements_at_0_K_eV": {"Mg": -4.85, "Al": -7.15}, "in_equilibrium_with": ["O₂ gas at 1000 K and 1 bar", "solid SrY₂O₄ from the Materials Project", "solid MgO from the Materials Project", "solid SrO from the Materials Project"]}, "unpaired_electrons": {"+1": 0, "0": 1, "-1": 0}, "capture_of_a_carrier": {"charge_before": 0, "captures": "electron", "zero_phonon_line_eV": 4.39, "relaxation_energy_eV": 1.48, "mean_phonon_energy_meV": 53, "huang_rhys_factor": 27.8, "classical_barrier_to_nonradiative_capture_eV": 1.43, "emission_peak_if_radiative_eV": 2.91, "emission_width_at_300_K_eV": 0.75}}, "ground_state": {"method": "r²SCAN", "program": "our DFT code", "energy_above_hull_meV_per_atom": 0, "magnetic_order": "none"}, "notes_on_the_results": {"notes": ["Charges from +3 to −1 were calculated, in a supercell of 81 atoms whose images lie 9.6 Å apart. There, at one k-point, VASP relaxed 13 defect structures with PBEsol, and then, with r²SCAN, the best at each charge that the defect held. A relaxation stops, often at its first step in the second functional, once it is predicted to gain under 4 meV more in the first or 8 meV in the second, and that gain is counted. One that runs out of steps may have up to 50 meV left. The size correction (after Kumagai and Oba) uses a static permittivity of 12 to 21 by axis. Of two sites it is on the one that is lowest at a charge of −1, by 0.24 eV in PBEsol. Its other charges were started only there, and on another site its levels may differ.", "Aligned by the mean electrostatic potential, HSE06's valence-band top lies 0.77 eV below r²SCAN's, and its conduction-band bottom 0.14 eV above r²SCAN's, whose gap is 4.82 eV with the supercell's settings. Unless it is said below, a deep level stays put while those edges move, so its depth changes by that edge's shift.", "The level (+1/0) isn't settled, since if the localised hole comes out too deep, it comes out too near the valence band. The crossing (+1/−1) doesn't depend on that, and lies 1.02 eV above the valence-band top. At the level (0/−1) the hole is localised on a pair of O that were 2.95 Å apart. Its energy is taken from the orbital that it empties, in the distorted cell with that orbital filled, since r²SCAN would spread it out, and moves with the valence-band top from r²SCAN to HSE06.", "At a charge of −1, it has 4 O at 1.90 to 1.95 Å, where Al had 4 O at 1.77 Å. At a charge of +1, it has 4 O at 1.88 to 2.16 Å, where Al had 4 O at 1.77 Å, and lies 0.6 Å off the site, and 2 O atoms have moved 0.7 to 0.8 Å off their sites. At a charge of 0 the defect has the localised hole. It is shared by two O, which close from 2.95 to 2.47 Å and hold 51% and 31% of its orbital.", "At a charge of 0 the defect can capture an electron from the conduction-band bottom, which frees 4.39 eV. The atoms then move, by 4.8 amu^½ Å in mass-weighted distance, and give 1.48 eV to phonons, so the emission peaks at 2.91 eV. Of that relaxation, 0.44 eV is the correction for the cell's size, mostly for the ions' polarisation beyond it. The motion and its forces are only those within the cell. By the forces that set off that motion, the phonons' mean energy is 53 meV, and so the Huang–Rhys factor is 28. That makes the band 0.66 eV wide at half its height in the cold, and 0.75 eV at 300 K. The two states' parabolas cross 1.4 eV up, which is the classical barrier to capture without light. Any error in HSE06's gap passes into these energies. Stiff modes rule the phonons' mean energy, so the Huang–Rhys factor is a lower bound. In our tests in GaN, this method's emission peaks were 0.15 to 0.9 eV too low.", "By this method a hole also traps itself in the perfect crystal, by 1.05 eV, so no more than the rest of its depth binds it to the defect.", "These numbers aren't settled, and are only for information. Counted from the valence-band top, the runs put the level (+1/0) at 0.71 eV.", "O₂ is taken as no richer than at 1000 K and 1 bar, and all else is at 0 K. With the Fermi level less than 2.68 eV below the conduction-band bottom its energy is below zero, so it would form until it had pushed the Fermi level back."]}, "run_times": {"this_property": ["Our DFT code, r²SCAN single point (27 atoms, 24 k-points): 18 s on 4 vCPUs (Intel Xeon).", "Our DFT code, HSE06 single point with band energies (27 atoms, 15 k-points, bands at 3 k-points): 6.9 min on 16 vCPUs (Intel Xeon).", "Our DFT code, r²SCAN single point with band energies (27 atoms, 50 k-points, bands at 4 k-points): 35 s on 16 vCPUs (Intel Xeon).", "Our DFT code, r²SCAN DFPT Γ-point phonons, permittivity and Born charges with their ground state (27 atoms, 24 k-points, 48-point k-mesh for the field's response in a reduced basis): 33 min on 16 vCPUs (Intel Xeon).", "pydefect, finite-size charge corrections, 22 runs: 2 to 4 s each on 4 vCPUs (AMD EPYC), summing to 52 s.", "Its runs, timed or not, include those on the perfect crystal, and any on an element, but not those behind its hull of competing phases."]}}